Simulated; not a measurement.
{"formula": "Sr3Fe2VO9", "space_group": "P-3m1", "property": "magnetic moments under pressure", "method": {"name": "r²SCAN+U (U = 2.5 eV on Fe and 1 eV on V), from cells of slightly less and more volume with the shape and atoms relaxed, at 0 K", "program": "dft", "known_error": "In our tests of r²SCAN on three strongly magnetic metals, the net moment's fall with pressure was within 12% of the measured one in two of them, but three times too small in YFe₂, and in 29 crystals whose d ln m/d ln V was 1 or more, another meta-GGA found no magnetic order in half, and typically differed by a factor of two in the rest."}, "notes": ["The remaining notes are on the crystal's structure and ground state.", "r²SCAN+U can choose the wrong magnetic order, or give one to a crystal that really has none."], "caution": "Some of these results are doubtful; see the notes after them.", "structure": {"cell": {"a": 5.469, "c": 6.717}, "sites": [["Sr", "1a", 0, 0, 0], ["Sr", "2d", "1/3", "2/3", 0.3312], ["Fe", "2d", "1/3", "2/3", 0.8363], ["V", "1b", 0, 0, 0.5], ["O", "3e", 0.5, 0, 0], ["O", "6i", 0.1624, 0.8376, 0.6606]], "relaxed_in": "r²SCAN+U (U = 2.5 eV on Fe and 1 eV on V)", "starting_structure": "a calculated one from the Alexandria database"}, "values": {"log_moment_slope_with_log_volume": 0.12, "hydrostatic_bulk_modulus_GPa": 155}, "ground_state": {"method": "r²SCAN+U", "program": "dft", "energy_above_hull_meV_per_atom": 53, "magnetic_order": "antiferromagnetic"}, "notes_on_the_results": {"notes": ["With 2% less and more volume (steps of 0.02 in ln V), and the shape and atoms relaxed, in the same magnetic order, the pressure changes by +3.36 and −2.85 GPa, which is a bulk modulus of 155 GPa. Each 1% of volume changes a by 0.33% and c by 0.34%.", "The integral of the spin density's size, which is 0.60 μB per atom, changes by −0.24% when squeezed and by +0.23% when stretched, so d ln m/d ln V is 0.12.", "Its elastic constants give a hydrostatic bulk modulus of 146 GPa instead, so the modulus and any slopes are rough.", "The remaining notes are on the crystal's structure and ground state.", "In its magnetic order, a distortion strains the crystal by up to 0.8% and shifts atoms by up to 0.06 Å, which is averaged out in the structure that is given.", "The crystal comes out as a metal with its U, which suits insulators: a U favours moments, and an order of charges or orbitals that would open a gap can be missed."]}, "run_times": {"this_property": ["r²SCAN+U relaxation in a fixed cell, 9 runs (60 atoms, 144 k-points, spin-polarised): from 4.6 min (5 steps) to 7.9 min (7 steps) on 16 vCPUs (AMD EPYC), summing to 59 min."]}}